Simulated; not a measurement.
{"formula": "C28H32ClCuN8S4", "space_group": "I-4", "property": "electric field gradients and quadrupole couplings", "method": {"name": "r²SCAN+rVV10", "program": "dft", "known_error": "In our tests on 74 crystals, 83 quadrupole couplings of various elements lay typically 10% from the measured ones, and within 25% four times in five, though small ones can be far off."}, "notes": ["The gradients are for atoms at rest. Vzz is the tensor's principal value of largest size. A coupling is the size of eQVzz/h, for the isotope's tabulated quadrupole moment Q (Stone, IAEA, INDC(NDS)-0833, 2021). A site's number counts its element's sites in the structure's order.", "Our tests had no ²H, and no ¹⁴N in a molecule. Where water or a CH₃, NH₃ or NH₄ group turns, a measured coupling is an average, and can be far smaller.", "The remaining notes are on the crystal's structure and ground state.", "r²SCAN+rVV10 puts Cu's and Ag's filled d levels too high, so such a compound's gap is typically 0.6 to 1.1 eV too narrow, and can close."], "values": {"sites": {"N1": {"Vzz_1e21_V_per_m2": -8.06, "asymmetry": 0.38, "isotope": "14N", "quadrupole_coupling_size_MHz": 3.98, "highest_NQR_line_MHz": 3.36}, "N2": {"Vzz_1e21_V_per_m2": -6.88, "asymmetry": 0.45, "isotope": "14N", "quadrupole_coupling_size_MHz": 3.4, "highest_NQR_line_MHz": 2.93}, "H1": {"Vzz_1e21_V_per_m2": 3.03, "asymmetry": 0.2, "isotope": "2H", "quadrupole_coupling_size_MHz": 0.209, "highest_NQR_line_MHz": 0.168}, "H2": {"Vzz_1e21_V_per_m2": 2.8, "asymmetry": 0.07, "isotope": "2H", "quadrupole_coupling_size_MHz": 0.193, "highest_NQR_line_MHz": 0.148}, "H3": {"Vzz_1e21_V_per_m2": 2.84, "asymmetry": 0.06, "isotope": "2H", "quadrupole_coupling_size_MHz": 0.196, "highest_NQR_line_MHz": 0.15}, "H4": {"Vzz_1e21_V_per_m2": 3.04, "asymmetry": 0.18, "isotope": "2H", "quadrupole_coupling_size_MHz": 0.21, "highest_NQR_line_MHz": 0.167}, "H5": {"Vzz_1e21_V_per_m2": 2.87, "asymmetry": 0.08, "isotope": "2H", "quadrupole_coupling_size_MHz": 0.198, "highest_NQR_line_MHz": 0.152}, "H6": {"Vzz_1e21_V_per_m2": 2.85, "asymmetry": 0.06, "isotope": "2H", "quadrupole_coupling_size_MHz": 0.197, "highest_NQR_line_MHz": 0.151}, "H7": {"Vzz_1e21_V_per_m2": 3.67, "asymmetry": 0.16, "isotope": "2H", "quadrupole_coupling_size_MHz": 0.253, "highest_NQR_line_MHz": 0.2}, "H8": {"Vzz_1e21_V_per_m2": 2.83, "asymmetry": 0.06, "isotope": "2H", "quadrupole_coupling_size_MHz": 0.196, "highest_NQR_line_MHz": 0.15}, "Cu": {"Vzz_1e21_V_per_m2": 0.0}, "C1": {"Vzz_1e21_V_per_m2": 3.07, "asymmetry": 0.02}, "C2": {"Vzz_1e21_V_per_m2": -2.93, "asymmetry": 0.14}, "C3": {"Vzz_1e21_V_per_m2": 2.48, "asymmetry": 0.28}, "C4": {"Vzz_1e21_V_per_m2": 3.37, "asymmetry": 0.08}, "C5": {"Vzz_1e21_V_per_m2": 3.21, "asymmetry": 0.1}, "C6": {"Vzz_1e21_V_per_m2": 2.78, "asymmetry": 0.46}, "C7": {"Vzz_1e21_V_per_m2": 2.39, "asymmetry": 0.29}, "S": {"Vzz_1e21_V_per_m2": 21.1, "asymmetry": 0.22, "isotope": "33S", "quadrupole_coupling_size_MHz": 35.3, "highest_NQR_line_MHz": 17.8}, "Cl": {"Vzz_1e21_V_per_m2": -2.62, "asymmetry": 0.0, "isotope": "35Cl", "quadrupole_coupling_size_MHz": 5.18, "highest_NQR_line_MHz": 2.59}}}, "structure": {"cell": {"a": 11.252, "c": 12.673}, "sites": [["N", "8g", 0.0558, 0.1465, 0.7885], ["N", "8g", 0.1337, 0.7414, 0.2421], ["H", "8g", 0.0134, 0.8908, 0.8292], ["H", "8g", 0.0481, 0.628, 0.4348], ["H", "8g", 0.0551, 0.6152, 0.9523], ["H", "8g", 0.0907, 0.6624, 0.2309], ["H", "8g", 0.1153, 0.9094, 0.6567], ["H", "8g", 0.1674, 0.8041, 0.4926], ["H", "8g", 0.1915, 0.7472, 0.3028], ["H", "8g", 0.1576, 0.3481, 0.7187], ["Cu", "2a", 0, 0, 0], ["C", "8g", 0.0278, 0.6736, 0.508], ["C", "8g", 0.0276, 0.2101, 0.6955], ["C", "8g", 0.0658, 0.8311, 0.6329], ["C", "8g", 0.0642, 0.3679, 0.5716], ["C", "8g", 0.094, 0.7718, 0.54], ["C", "8g", 0.1002, 0.8368, 0.1885], ["C", "8g", 0.0905, 0.3118, 0.6664], ["S", "8g", 0.0054, 0.1755, 0.0914], ["Cl", "2c", 0, 0.5, 0.25]], "relaxed_in": "r²SCAN+rVV10", "starting_structure": "a measured one from the Crystallography Open Database"}, "ground_state": {"method": "r²SCAN+rVV10", "program": "dft", "energy_above_hull_meV_per_atom": 162, "magnetic_order": "none"}, "notes_on_the_results": {"notes": ["At Cu, Vzz is under 0.005 in size, and is counted as zero.", "The remaining notes are on the crystal's structure and ground state.", "Its volume ends 5% smaller than in the measured structure from which it began. The calculation leaves out thermal and zero-point expansion."]}, "run_times": {"this_property": ["r²SCAN+rVV10 single point with electric field gradients (74 atoms, 4×4×4 k-mesh): 19 s on 16 vCPUs (AMD EPYC)."]}}